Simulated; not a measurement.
{"formula": "FeTc2F8", "space_group": "P-1", "property": "Bader charges", "method": {"name": "r²SCAN+U (U = 2.5 eV on Fe), with Bader's analysis of the density", "program": "our DFT code", "known_error": "In our tests on over 100 crystals, our DFT code's and VASP's mean charges of an element differed by 0.01 e in the median, and by about 0.3 e at most, in perchlorates, where our DFT code's match a calculation with all the electrons."}, "notes": ["A Bader charge is not an oxidation state: in a salt it's usually smaller, and in an alloy it also counts how the atoms share the space.", "Our own script averages the atoms' charges, and gives any maximum of the density on a bond between two like atoms of a non-metal or metalloid to those atoms.", "The remaining notes are on the crystal's structure and ground state.", "r²SCAN+U can choose the wrong magnetic order, or give one to a crystal that really has none."], "caution": "The crystal's structure or ground state is in some doubt; see the notes after the results.", "structure": {"cell": {"a": 5.286, "b": 5.333, "c": 5.43, "alpha": 80.85, "beta": 87.23, "gamma": 81.77}, "sites": [["Fe", "1a", 0, 0, 0], ["Tc", "2i", 0.1943, 0.4307, 0.4534], ["F", "2i", 0.1416, 0.1551, 0.2716], ["F", "2i", 0.2192, 0.6516, 0.1345], ["F", "2i", 0.2591, 0.1736, 0.7486], ["F", "2i", 0.3573, 0.6656, 0.6098]], "relaxed_in": "r²SCAN+U (U = 2.5 eV on Fe)", "starting_structure": "a calculated one from the Alexandria database"}, "values": {"mean_charges_e": {"Fe": 1.66, "Tc": 1.87, "F": -0.67}, "mean_basin_volumes_Å3": {"Fe": 9.8, "Tc": 11.8, "F": 14.3}}, "ground_state": {"method": "r²SCAN+U", "program": "our DFT code", "energy_above_hull_meV_per_atom": 14, "magnetic_order": "antiferromagnetic"}, "notes_on_the_results": {"notes": ["The remaining notes are on the crystal's structure and ground state.", "The crystal's relaxation began in space group C2/m with 11 atoms in the primitive cell, and didn't keep that symmetry.", "The crystal has moments on Tc, which has no U, and in our tests on such compounds the gap in r²SCAN+U was typically a third of HSE06's."]}, "run_times": {"this_property": ["Our DFT code, r²SCAN+U single point with Bader charges (22 atoms, 147 k-points, spin-polarised): 79 s on 16 vCPUs (Intel Xeon)."]}}